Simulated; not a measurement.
{"formula": "SnGe3Te4", "space_group": "R3m", "property": "Seebeck coefficient against doping and temperature", "of": {"carriers": "electrons"}, "method": {"name": "Boltzmann equation at a constant relaxation time, on HSE06's bands with spin–orbit coupling, as our own script fitted them to its levels and r²SCAN's", "program": "The DFT code and BoltzTraP2 26.3.1", "known_error": "In our tests on five undoped semimetals at 300 K, it had the wrong sign in two, and missed the measured coefficients by 8 to 79 μV/K, while it gave another, Fe₂VAl, a false gap of about 1 eV. In later tests with the DFT code on ScAs and WSi₂, whose bands overlap by over 1 eV, it had the right signs, and missed their small coefficients by up to 7 μV/K. In our tests on 16 doped crystals with gaps under 1 eV in r²SCAN, it missed 66 measured coefficients by 20 μV/K in the median, and nine in ten by under 70."}, "notes": ["BoltzTraP2 interpolated the bands from 247 k-points that symmetry leaves distinct, and misses further points near the edges by about 5 meV.", "The undoped values hang on the gap, and the coefficient above all on the assumption that electrons and holes have the same relaxation time. At 300 K they hold only for a perfect crystal, since a real one's defects can outnumber so few carriers.", "Each mass is that of one parabolic band with as many electrons and the same conductivity or Seebeck coefficient. Those are of the electrons alone, and count the undoped crystal's own among them.", "The values without an axis are for grains of all orientations side by side.", "While one sign of carrier conducts, the coefficient depends on how the relaxation time changes with energy, and not on its length. The second set of values has scattering in proportion to the density of states, which in doped crystals missed measurements by more, nearly always falling short, and sometimes had the wrong sign.", "Doping only moves the Fermi level in the static crystal's bands, which is crude at 10²¹ per cm³. Phonon drag and polarons are left out, and whether the crystal can be so doped or so heated isn't calculated.", "The remaining notes are on the crystal's structure and ground state.", "The ground state's two gaps alone don't show whether spin–orbit coupling has inverted the bands."], "caution": "Some of these results are doubtful; see the notes after them.", "structure": {"cell": {"a": 8.494, "c": 11.069}, "sites": [["Sn", "3a", 0, 0, 0], ["Ge", "9b", 0.1666, 0.8334, 0.315], ["Te", "3a", 0, 0, 0.5189], ["Te", "9b", 0.1694, 0.8306, 0.8517]], "relaxed_in": "r²SCAN+rVV10", "starting_structure": "an ordered model of a disordered alloy, made by putting other elements into a structure from the Materials Project or the Crystallography Open Database and relaxing it with the learned potential PET-OMat"}, "values": {"net_doping_per_cm3": [1e+18, 1e+19, 1e+20, 1e+21], "seebeck_coefficient_microvolt_per_K": {"300 K": [-339, -180, -82, -50], "600 K": [-79, -278, -160, -99], "900 K": [1, -166, -235, -143]}, "seebeck_coefficient_with_scattering_by_density_of_states_microvolt_per_K": {"300 K": [-201, -89, -18, -6], "600 K": [132, -82, -50, -10], "900 K": [100, 69, -66, -24]}, "seebeck_coefficient_by_axis_microvolt_per_K": {"a": {"300 K": [-346, -187, -89, -52], "600 K": [-24, -285, -178, -105], "900 K": [59, -128, -255, -152]}, "c": {"300 K": [-334, -174, -76, -46], "600 K": [-142, -272, -143, -89], "900 K": [-88, -214, -212, -128]}}, "conductivity_over_relaxation_time_1e18_per_ohm_m_s": {"300 K": [0.13, 1.1, 8.7, 58], "600 K": [0.36, 1.0, 8.0, 58], "900 K": [1.3, 1.5, 7.3, 57]}, "conductivity_over_relaxation_time_by_axis_1e18_per_ohm_m_s": {"a": {"300 K": [0.081, 0.76, 6.1, 54], "600 K": [0.29, 0.7, 6.0, 53], "900 K": [1.2, 1.2, 5.9, 53]}, "c": {"300 K": [0.22, 1.9, 14, 65], "600 K": [0.5, 1.6, 12, 66], "900 K": [1.6, 2.0, 10, 66]}}, "undoped_seebeck_coefficient_microvolt_per_K": {"300 K": 75, "600 K": 23, "900 K": 22}, "undoped_seebeck_coefficient_with_scattering_by_density_of_states_microvolt_per_K": {"300 K": 255, "600 K": 147, "900 K": 101}, "undoped_seebeck_coefficient_by_axis_microvolt_per_K": {"a": {"300 K": 143, "600 K": 78, "900 K": 81}, "c": {"300 K": 2, "600 K": -47, "900 K": -69}}, "undoped_conductivity_over_relaxation_time_1e18_per_ohm_m_s": {"300 K": 0.025, "600 K": 0.36, "900 K": 1.3}, "undoped_conductivity_over_relaxation_time_by_axis_1e18_per_ohm_m_s": {"a": {"300 K": 0.02, "600 K": 0.3, "900 K": 1.2}, "c": {"300 K": 0.037, "600 K": 0.48, "900 K": 1.6}}, "undoped_carriers_of_each_sign_per_cm3": {"300 K": 6.8e+16, "600 K": 1.4e+18, "900 K": 6.7e+18}, "fermi_level_above_the_conduction_band_bottom_eV": {"300 K": [-0.03, 0.04, 0.17, 0.41], "600 K": [-0.11, -0.02, 0.14, 0.39], "900 K": [-0.14, -0.09, 0.09, 0.36]}, "conductivity_mass_in_electron_masses": {"300 K": [0.22, 0.25, 0.32, 0.49], "600 K": [0.29, 0.3, 0.35, 0.49], "900 K": [0.35, 0.36, 0.39, 0.49]}, "seebeck_mass_in_electron_masses": {"300 K": [0.32, 0.37, 0.62, 1.7], "600 K": [0.5, 0.53, 0.73, 1.8], "900 K": [0.79, 0.8, 0.97, 1.9]}, "highest_power_factor_over_relaxation_time_1e10_W_per_m_K2_s": {"300 K": 14, "600 K": 57, "900 K": 120}, "doping_at_that_power_factor_per_cm3": {"300 K": 1e+21, "600 K": 1e+21, "900 K": 1e+21}, "seebeck_coefficient_at_that_power_factor_microvolt_per_K": {"300 K": -50, "600 K": -99, "900 K": -143}, "with_a_coefficient_of_at_least_100_microvolt_per_K": {"highest_power_factor_over_relaxation_time_1e10_W_per_m_K2_s": {"300 K": 4.9, "600 K": 54}, "doping_at_that_power_factor_per_cm3": {"300 K": 5e+19, "600 K": 9e+20}, "seebeck_coefficient_at_that_power_factor_microvolt_per_K": {"300 K": -101, "600 K": -100}}, "gap_of_these_bands_eV": 0.17}, "ground_state": {"method": "r²SCAN+rVV10", "program": "dft", "energy_above_hull_meV_per_atom": 38, "magnetic_order": "none"}, "notes_on_the_results": {"notes": ["The bands are r²SCAN's, corrected by a fit to HSE06's own levels at 48 k-points. Near the edges the fit misses a point that is left out of it by about 10 meV, on average.", "The bands have a gap of 0.17 eV, against a gap of 0.10 eV in r²SCAN with spin–orbit coupling.", "Within 0.3 eV of their bottom, the conduction bands have minima at the zone-boundary point k = (0, 0, 1.5) (one valley), at the zone-boundary point k = (0, 0, 1.5) (one valley, 0.03 eV higher) and at the zone-boundary point k = (0, 0, 1.5) (one valley, 0.14 eV higher). Here k is in the reciprocal axes of the conventional cell. Near the conduction band's bottom the fit misses one of HSE06's own levels by 26 meV, so a valley there may be only the fit's, and the electrons' masses and coefficients may be well off. Valleys with a barrier of under 15 meV between them count as one.", "The undoped crystal's own electrons and holes change the coefficient by 10 μV/K or more up to 10¹⁹ per cm³ at 600 K and up to 10¹⁹ at 900 K, and the second set's often at heavier doping and lower temperature too. Those values, of which some even have their sign reversed, hang on the gap, and on giving electrons and holes the same relaxation time.", "The highest power factor is sought among the dopings of 10¹⁷ to 10²¹ per cm³ that give the coefficient the carriers' own sign, and leave the Fermi level within 0.5 eV of the gap. At 300, 600 and 900 K it is still rising at one of those limits. At 300 and 600 K its coefficient is under 100 μV/K in size, so the carriers' own conduction of heat would leave a poor thermoelectric.", "The remaining notes are on the crystal's structure and ground state.", "In r²SCAN+rVV10, a gap as narrow as this crystal's is often half the real one, or less."]}, "run_times": {"this_property": ["r²SCAN single point, 2 runs (8 atoms): 8 s (196 k-points) and 11 s (50 k-points) on 4 vCPUs.", "r²SCAN single point with band energies, 2 runs (8 atoms, 108 k-points): 21 s (bands at 28 k-points) and 23 s (bands at 69 k-points) on 4 vCPUs (Intel Xeon).", "r²SCAN+SOC single point with band energies, 8 runs (8 atoms, 108 k-points): from 9 s (bands at 6 k-points) to 39 s (bands at 78 k-points) on 16 vCPUs, summing to 3.2 min.", "Gaussian-process model of a hybrid's correction to the bands, 4 runs: 2 to 3 s each on 4 vCPUs (AMD EPYC), summing to 9 s.", "HSE06+SOC single point with band energies, 3 runs (8 atoms, 3×3×3 k-mesh, light settings): from 3.3 min (bands at 12 k-points) to 4.4 min (bands at 18 k-points) on 16 vCPUs (AMD EPYC), summing to 11 min.", "BoltzTraP2, band interpolation and Boltzmann transport (8 atoms, 24 bands, 247 irreducible k-points): 14 s on 4 vCPUs (AMD EPYC).", "BoltzTraP2, band interpolation and search for valleys (8 atoms, 24 bands, 247 irreducible k-points): 12 s on 4 vCPUs (AMD EPYC).", "Together these used 4.0 vCPU-hours."]}}